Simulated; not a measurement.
{"formula": "Ba3SrPtBi2", "space_group": "Immm", "property": "orbital make-up of the electronic states", "method": {"name": "r²SCAN+rVV10, with Löwdin's projections of the states", "program": "our DFT code", "known_error": "In our tests on 61 crystals, our DFT code and VASP agreed within 0.05 eV on a centre and 1 point on a share nine times in ten, but another choice of orbitals often changes a share by 10 to 60% of itself, and typically moves a centre by 0.1 eV, or by 0.3 for an early metal's d and 0.7 for a metal's p."}, "notes": ["Our DFT code projects the states on free atoms' orbitals, made orthogonal by Löwdin's method, and our own script averages over energy, so counts and shares are approximate.", "A shell's centre is the mean energy of the middle 80% of its filled states, over all its element's atoms, and its marks are the means around their 10% and 90% points. Its count includes its share of the bonds, so a formally empty shell has one too.", "Energies are from the valence-band top, and states are counted down to −12 eV, or −17 for Ba 5p, Bi 6s and Bi 6p. A shell may have gaps between its marks, so its centre is a mean and needn't be a level. Weight in a distant band can pull a mark far out, and the centre too.", "The shares of the highest filled and the lowest empty state are means over any states that are degenerate with them. Those within 0.3 eV can differ, since a flatter band nearby can outweigh that state.", "The rest of the states lies in shells that aren't named, such as most elements' outer s, or in no orbital, as between the atoms. Most metals' empty p shells aren't projected on, so their neighbours' counts and shares take in part of that weight.", "The empty d shells of Ba and Sr are projected on for the shares, and not for the counts.", "The d shells of Ba and Sr are wide enough to take in part of the neighbours' states, so their weight in the filled states can be too high.", "These states are calculated without spin–orbit coupling, which would split Ba 5p, Bi 6p and Pt 5d, and could mix or swap the make-up of the band edges.", "The remaining notes are on the crystal's structure and ground state.", "The ground state's two gaps alone don't show whether spin–orbit coupling has inverted the bands.", "Without spin–orbit coupling, the gap in r²SCAN+rVV10 of a compound of Pb, Bi or Po can be far wider than the real one, as it is in PbTe and Bi₂Te₃.", "With spin–orbit coupling a gap in r²SCAN+rVV10 is usually too narrow, unless the bands are inverted, so it needn't be nearer the real one than the gap without."], "values": {"filled_shells": {"Ba 5p": {"electrons_per_atom": 6.0, "centre_eV": -13.63, "lower_mark_eV": -13.9, "upper_mark_eV": -13.0}, "Pt 5d": {"electrons_per_atom": 9.5, "centre_eV": -2.91, "lower_mark_eV": -3.3, "upper_mark_eV": -2.4}, "Bi 6s": {"electrons_per_atom": 1.9, "centre_eV": -9.31, "lower_mark_eV": -9.4, "upper_mark_eV": -9.2}, "Bi 6p": {"electrons_per_atom": 4.8, "centre_eV": -0.75, "lower_mark_eV": -1.5, "upper_mark_eV": -0.2}}, "shares_within_0.3_eV_of_the_valence_band_top_percent": {"Bi 6p": 73, "Ba 5d": 15, "Sr 4d": 3, "Pt 5d": 1, "the rest": 7}, "shares_within_0.3_eV_of_the_conduction_band_bottom_percent": {"Ba 5d": 47, "Sr 4d": 27, "Bi 6p": 12, "Pt 5d": 1, "Bi 6s": 1, "the rest": 12}, "shares_of_the_highest_filled_state_percent": {"Bi 6p": 85, "Ba 5d": 5, "Sr 4d": 2, "Pt 5d": 1, "the rest": 7}, "shares_of_the_lowest_empty_state_percent": {"Ba 5d": 41, "Sr 4d": 32, "Bi 6p": 14, "the rest": 13}}, "structure": {"cell": {"a": 5.636, "b": 5.694, "c": 18.309}, "sites": [["Ba", "2a", 0, 0, 0], ["Ba", "4j", 0.5, 0, 0.3232], ["Sr", "2c", 0.5, 0.5, 0], ["Pt", "2d", 0.5, 0, 0.5], ["Bi", "4j", 0.5, 0, 0.1319]], "relaxed_in": "r²SCAN+rVV10", "starting_structure": "a calculated one from the Alexandria database"}, "ground_state": {"method": "r²SCAN+rVV10", "program": "our DFT code", "energy_above_hull_meV_per_atom": 103, "magnetic_order": "none"}, "notes_on_the_results": {"notes": ["The highest energy at which Ba 5p holds most of the states is −12.94 eV, and the next band begins 3.40 eV above that."]}, "run_times": {"this_property": ["Our DFT code, r²SCAN+rVV10 single point with density of states, 2 runs (7 atoms, 6×6×6 k-mesh, 11×11×11 k-mesh for the density of states): 20 to 25 s each on 16 vCPUs.", "Of these, the runs added for the analysis of the shells (methods run: r²SCAN+rVV10) used 5.3 vCPU-minutes.", "Of these, the runs added for the analysis of the band edges (methods run: r²SCAN+rVV10) used 6.7 vCPU-minutes.", "A calculation may also rest on runs that weren't added for it."]}}